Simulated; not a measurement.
{"material": "monolayer PtS₂ on Cu(100)", "family": "contacts to monolayer semiconductors", "design": {"channel": "PtS2", "contact": "Cu", "face": "(100)"}, "system": "monolayer PtS₂ on Cu(100)", "channel": "PtS₂", "contact": "Cu", "contact_structure": "fcc", "contact_face": "(100)", "method": "One unstrained sheet on a slab of the contact, relaxed in r²SCAN+rVV10 by our DFT code, with 0.1 eV of Gaussian smearing, from a structure that the learned potential PET-MAD had chosen and relaxed. The Fermi level and the electrostatic potential are from r²SCAN+rVV10 single points in our DFT code. The work of separation is from r²SCAN+rVV10 single points on the whole and its two parts, in our DFT code. The free sheet's HSE06 band edges, from our DFT code, with corrections for spin–orbit coupling and the k-mesh from r²SCAN+rVV10 in VASP 6.6.1 (our patched build), are placed by the electrostatic potential at the sheet's innermost atoms. The values are the cells' weighted mean. The sheet can shift the work function even of this contact's underside, so that is taken from a single point on each bare slab, with the contact's atoms left in place, in r²SCAN+rVV10 in our DFT code. The change in the vacuum level is counted from that bare underside too, so it includes any change that the sheet makes by moving the contact's top atoms.", "check_against_measurements": {"summary": "Against published spectra of 18 monolayers on clean conductors (such as those of Bruix et al.), hole barriers were 0.20 eV off (root mean square, and 0.64 at worst), and the change from one channel to another 0.13 eV off, while three monolayer transistors' electron barriers (Xing et al. and Liu et al.) were 0.16 to 0.63 eV under the calculated ones. The change from one contact to another is much less sure: in those spectra it was 0.23 eV off, no better than predicting no change (0.20), and in devices, mostly of thicker flakes that were calculated as one sheet, it was 0.34 eV off against 0.42, a gain that rests on one laboratory's series, with only 5 of 14 large calculated changes measured at half their size or more. One more measured contact gave no result, as its relaxation didn't settle. A later comparison, with one spectrum each of MoSSe, WSSe, PtTe₂, phosphorene, arsenene and PbI₂ (such as that of Sakano et al.), was worse: their hole barriers were 0.38 eV off (0.73 for phosphorene), and a change of channel 0.41 eV, against 0.73 for predicting none. Beyond those, only the dichalcogenides of Mo and W, PtSe₂, InSe and GaSe were compared. The other properties, the metallic compounds and most of the other contacts weren't.", "properties": {"electron barrier": {"bar": "missed, with an error of 0.23 eV in a change of contact in spectra, against 0.20 for predicting no change, though it met the bar in devices and, over all the spectra, for a change of channel", "least_change_taken_as_resolved": "0.45 eV"}, "hole barrier": {"bar": "missed, with an error of 0.23 eV in a change of contact in spectra, against 0.20 for predicting no change, though it met the bar in devices and, over all the spectra, for a change of channel", "least_change_taken_as_resolved": "0.45 eV"}}, "failed": {"a barrier's change between two contacts, against spectra": "an error in a change of 0.23 eV, against a bar of 0.40 and 0.20 for predicting no change, though it beat that against devices"}}, "limits": "This is an ideal, clean and static contact to an undoped sheet, unlike a metal that is evaporated straight onto one. The free sheet's edges are moved rigidly, which leaves out the contact's screening of the gap and the mixing of their states. Barriers read from transistors can be far lower. Only pure Fe, Co and Ni have spin, and no charge density wave is looked for, though a contact's free top layer can relax into one. A thin slab's work function and the change in its vacuum level swing with its thickness, and the sheet can settle differently on each slab. Here the two slabs' changes are 0.09 eV apart (2.0% of the work function).", "caution": "Some of these results are doubtful; see the notes after them.", "definitions": "The electron barrier is the sheet's conduction edge less the Fermi level, and the hole barrier the Fermi level less its valence edge. The spacing is between the two facing planes of atoms. The work of separation parts the two without letting either relax.", "free_sheet": {"structure": "1T", "lattice_A": [3.523, 3.523], "ionisation_energy_eV": 6.964, "electron_affinity_eV": 4.313}, "values": {"electron_barrier_eV": 1.018, "hole_barrier_eV": 1.633, "work_function_of_slab_underside_eV": 4.578, "vacuum_level_change_on_adding_sheet_eV": 0.579, "rigid_work_of_separation_J_per_m2": 1.344, "spacing_between_outer_planes_A": 2.074}, "cells": [{"contact_thickness": "5 planes", "contact_strains": [0.0282, -0.0106], "area_A2": 32.25, "weight": 0.5, "values": {"electron_barrier_eV": 1.025, "hole_barrier_eV": 1.625, "work_function_of_slab_underside_eV": 4.549, "vacuum_level_change_on_adding_sheet_eV": 0.624, "rigid_work_of_separation_J_per_m2": 1.33, "spacing_between_outer_planes_A": 2.081}, "largest_force_eV_per_A": 0.03, "structure_from_learned_potential": {"cell_A": [[3.523, 0.0, 0.0], [-1.762, 9.154, 0.0], [0.0, 0.0, 25.71]], "symbols": ["Pt", "S", "S", "Pt", "S", "S", "Pt", "S", "S", "Cu", "Cu", "Cu", "Cu", "Cu", "Cu", "Cu", "Cu", "Cu", "Cu", "Cu", "Cu", "Cu", "Cu", "Cu", "Cu", "Cu", "Cu", "Cu", "Cu", "Cu", "Cu", "Cu", "Cu", "Cu"], "positions_A": [[-0.687, 0.811, 17.438], [-0.7, 2.853, 18.71], [1.096, 1.835, 16.195], [1.064, 3.86, 17.436], [1.077, 5.919, 18.646], [2.78, 4.848, 16.11], [-0.678, 6.916, 17.375], [-0.68, 8.923, 18.672], [1.098, 7.965, 16.096], [1.715, 1.839, 14.035], [-0.003, -0.016, 14.054], [1.793, 5.484, 14.036], [-0.022, 3.678, 14.067], [0.043, 7.33, 14.056], [0.0, 1.831, 12.291], [1.762, 0.0, 12.291], [0.0, 5.492, 12.291], [1.762, 3.662, 12.291], [1.762, 7.323, 12.291], [1.762, 1.831, 10.509], [0.0, 0.0, 10.509], [1.762, 5.492, 10.509], [0.0, 3.662, 10.509], [0.0, 7.323, 10.509], [0.0, 1.831, 8.719], [1.762, 0.0, 8.719], [0.0, 5.492, 8.719], [1.762, 3.662, 8.719], [1.762, 7.323, 8.719], [1.762, 1.831, 7.0], [0.0, 0.0, 7.0], [1.762, 5.492, 7.0], [0.0, 3.662, 7.0], [0.0, 7.323, 7.0]]}, "structure_after_dft": {"cell_A": [[3.523, 0.0, 0.0], [-1.762, 9.154, 0.0], [0.0, 0.0, 25.71]], "symbols": ["Pt", "S", "S", "Pt", "S", "S", "Pt", "S", "S", "Cu", "Cu", "Cu", "Cu", "Cu", "Cu", "Cu", "Cu", "Cu", "Cu", "Cu", "Cu", "Cu", "Cu", "Cu", "Cu", "Cu", "Cu", "Cu", "Cu", "Cu", "Cu", "Cu", "Cu", "Cu"], "positions_A": [[-0.669, 0.817, 17.442], [-0.682, 2.861, 18.707], [1.122, 1.842, 16.188], [1.076, 3.868, 17.435], [1.095, 5.924, 18.632], [2.782, 4.854, 16.085], [-0.66, 6.923, 17.365], [-0.662, 8.922, 18.664], [1.12, 7.973, 16.07], [1.726, 1.837, 14.027], [-0.002, -0.019, 14.036], [1.783, 5.486, 14.019], [-0.03, 3.675, 14.042], [0.038, 7.327, 14.04], [0.0, 1.831, 12.283], [1.762, 0.0, 12.283], [0.0, 5.492, 12.283], [1.762, 3.662, 12.283], [1.762, 7.323, 12.283], [1.762, 1.831, 10.506], [0.0, 0.0, 10.506], [1.762, 5.492, 10.506], [0.0, 3.662, 10.506], [0.0, 7.323, 10.506], [0.0, 1.831, 8.737], [1.762, 0.0, 8.737], [0.0, 5.492, 8.737], [1.762, 3.662, 8.737], [1.762, 7.323, 8.737], [1.762, 1.831, 7.026], [0.0, 0.0, 7.026], [1.762, 5.492, 7.026], [0.0, 3.662, 7.026], [0.0, 7.323, 7.026]]}}, {"contact_thickness": "6 planes", "contact_strains": [0.0282, -0.0106], "area_A2": 32.25, "weight": 0.5, "values": {"electron_barrier_eV": 1.01, "hole_barrier_eV": 1.641, "work_function_of_slab_underside_eV": 4.607, "vacuum_level_change_on_adding_sheet_eV": 0.533, "rigid_work_of_separation_J_per_m2": 1.357, "spacing_between_outer_planes_A": 2.066}, "largest_force_eV_per_A": 0.008, "structure_from_learned_potential": {"cell_A": [[3.523, 0.0, 0.0], [-1.762, 9.154, 0.0], [0.0, 0.0, 27.487]], "symbols": ["Pt", "S", "S", "Pt", "S", "S", "Pt", "S", "S", "Cu", "Cu", "Cu", "Cu", "Cu", "Cu", "Cu", "Cu", "Cu", "Cu", "Cu", "Cu", "Cu", "Cu", "Cu", "Cu", "Cu", "Cu", "Cu", "Cu", "Cu", "Cu", "Cu", "Cu", "Cu", "Cu", "Cu", "Cu", "Cu", "Cu"], "positions_A": [[1.068, 8.74, 19.16], [1.066, 10.75, 20.453], [2.844, 9.786, 17.881], [2.82, 11.789, 19.216], [2.807, 13.831, 20.487], [4.605, 12.812, 17.972], [1.048, 14.838, 19.215], [1.061, 16.894, 20.43], [2.764, 15.829, 17.894], [1.758, 1.815, 15.835], [0.044, 0.008, 15.835], [1.739, 5.509, 15.849], [-0.048, 3.669, 15.813], [0.032, 7.315, 15.815], [0.0, 1.831, 14.067], [1.762, 0.0, 14.067], [0.0, 5.492, 14.067], [1.762, 3.662, 14.067], [1.762, 7.323, 14.067], [1.762, 1.831, 12.287], [0.0, 0.0, 12.287], [1.762, 5.492, 12.287], [0.0, 3.662, 12.287], [0.0, 7.323, 12.287], [0.0, 1.831, 10.512], [1.762, 0.0, 10.512], [0.0, 5.492, 10.512], [1.762, 3.662, 10.512], [1.762, 7.323, 10.512], [1.762, 1.831, 8.721], [0.0, 0.0, 8.721], [1.762, 5.492, 8.721], [0.0, 3.662, 8.721], [0.0, 7.323, 8.721], [0.0, 1.831, 7.0], [1.762, 0.0, 7.0], [0.0, 5.492, 7.0], [1.762, 3.662, 7.0], [1.762, 7.323, 7.0]]}, "structure_after_dft": {"cell_A": [[3.523, 0.0, 0.0], [-1.762, 9.154, 0.0], [0.0, 0.0, 27.487]], "symbols": ["Pt", "S", "S", "Pt", "S", "S", "Pt", "S", "S", "Cu", "Cu", "Cu", "Cu", "Cu", "Cu", "Cu", "Cu", "Cu", "Cu", "Cu", "Cu", "Cu", "Cu", "Cu", "Cu", "Cu", "Cu", "Cu", "Cu", "Cu", "Cu", "Cu", "Cu", "Cu", "Cu", "Cu", "Cu", "Cu", "Cu"], "positions_A": [[1.095, 8.751, 19.126], [1.086, 10.756, 20.421], [2.876, 9.802, 17.827], [2.84, 11.8, 19.2], [2.83, 13.847, 20.464], [4.632, 12.823, 17.945], [1.066, 14.85, 19.193], [1.086, 16.908, 20.387], [2.771, 15.835, 17.839], [1.763, 1.811, 15.81], [0.04, 0.004, 15.811], [1.73, 5.503, 15.82], [-0.034, 3.667, 15.794], [0.02, 7.321, 15.788], [0.0, 1.831, 14.05], [1.762, 0.0, 14.05], [0.0, 5.492, 14.05], [1.762, 3.662, 14.05], [1.762, 7.323, 14.05], [1.762, 1.831, 12.283], [0.0, 0.0, 12.283], [1.762, 5.492, 12.283], [0.0, 3.662, 12.283], [0.0, 7.323, 12.283], [0.0, 1.831, 10.524], [1.762, 0.0, 10.524], [0.0, 5.492, 10.524], [1.762, 3.662, 10.524], [1.762, 7.323, 10.524], [1.762, 1.831, 8.76], [0.0, 0.0, 8.76], [1.762, 5.492, 8.76], [0.0, 3.662, 8.76], [0.0, 7.323, 8.76], [0.0, 1.831, 7.048], [1.762, 0.0, 7.048], [0.0, 5.492, 7.048], [1.762, 3.662, 7.048], [1.762, 7.323, 7.048]]}}], "notes_on_the_results": {"notes": ["the sheet is chemically bound, by over 1 J/m², so mixed states may lie in its gap, and the barriers only say where the free sheet's edges would lie"]}, "run_times": ["starting structure from the learned potential PET-MAD, 2 runs (34 to 39 atoms): 25 to 26 s each on 16 vCPUs (AMD EPYC).", "r²SCAN+rVV10 relaxation in our DFT code, 2 runs (34 to 39 atoms): 77 to 229 s each on 16 vCPUs (AMD EPYC, Intel Xeon).", "r²SCAN+rVV10 single point in our DFT code, 2 runs (34 to 39 atoms): 92 to 141 s each on 16 vCPUs (AMD EPYC).", "r²SCAN+rVV10 single points on the whole and its two parts in our DFT code, 2 runs (34 to 39 atoms): 77 to 119 s each on 16 vCPUs (Intel Xeon).", "single point in r²SCAN+rVV10, in our DFT code, 2 runs (25 to 30 atoms): 41 to 116 s each on 8 vCPUs (AMD EPYC, Intel Xeon)."]}